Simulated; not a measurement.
{"formula": "BaAu3Sb", "space_group": "Cmcm", "property": "optical response and colour of a metal", "method": {"name": "r²SCAN+rVV10", "program": "dft", "known_error": "In our tests on 21 metals, its reflectance near 633 nm missed the measured one by 4 percentage points in the median, but by 19 to 28 in copper, TiN and AuAl₂, and in an earlier test by 38 in VN."}, "notes": ["The spectrum is that of independent particles, without local fields or spin–orbit coupling. The free electrons' damping isn't calculated, but taken as 0.1 eV. The transitions between bands are smeared by 0.1 eV, and their lifetimes, which would smooth peaks and dips, are left out.", "A reflectance is a flat surface's at normal incidence, and the colour is that of its mirror reflection in daylight. They and ε are means over polarisations. The film is free-standing and has that mean ε, and the sunlight is AM1.5G. The sphere is far smaller than the wavelength, and a value for a range is a mean over photon energy.", "r²SCAN+rVV10 puts the filled d bands of Au too high, so any transitions from them begin too low, in a true metal by some tenths of an eV.", "The lowest plasmon is taken as the first energy at which ε₁ rises through zero with an ε₂ under 2, or under 5 if that zero is sharp. The strongest peak of energy loss can lie far higher. Over 8 eV ε₁ often grazes zero, so the plasmon can be many eV wide, and another zero could have counted. Its energy hasn't been tested against measurement."], "values": {"unscreened_plasma_energy_of_free_electrons_eV": 2.27, "least_unscreened_plasma_energy_over_polarisations_eV": 2.14, "polarisation_of_plasmon_and_onset": "along b", "lowest_plasmon_eV": 10.54, "interband_onset_eV": null, "reflectance_percent": {"450 nm": 50, "550 nm": 56, "633 nm": 53, "650 nm": 54}, "permittivity_at_633_nm": {"ε1": -0.88, "ε2": 17}, "interband_ε2": {"0.5 eV": 37, "0.75 eV": 47, "1 eV": 38, "1.25 eV": 38, "1.5 eV": 27, "2 eV": 18, "3 eV": 9.1, "5 eV": 6.4}, "plasmonic_quality_−ε1/ε2_at_633_nm": 0.05, "colour_CIELAB": {"L*": 79, "a*": -3, "b*": 5, "C*": 6}, "sunlight_absorbed_by_an_opaque_piece_percent": 43, "daylight_through_a_10_nm_film_percent": 27, "width_of_hyperbolic_range_eV": 0.0, "absorption_of_a_small_sphere_in_water_um2_per_um3": {"400 to 700 nm": 21, "700 to 1350 nm": 4.9}, "mean_interband_ε2_from_800_to_2500_nm": 39}, "structure": {"cell": {"a": 6.661, "b": 10.768, "c": 6.988}, "sites": [["Ba", "4c", 0, 0.2467, 0.25], ["Au", "4c", 0, 0.6566, 0.25], ["Au", "8e", 0.2912, 0, 0], ["Sb", "4c", 0, 0.9005, 0.25]], "relaxed_in": "r²SCAN+rVV10", "starting_structure": "a calculated one from the Alexandria database"}, "ground_state": {"method": "r²SCAN+rVV10", "program": "dft", "energy_above_hull_meV_per_atom": 43, "magnetic_order": "none"}, "notes_on_the_results": {"notes": ["The free electrons' plasma energy is 2.27 eV (2.3 along a, 2.4 along b and 2.1 along c). The plasmon is given for light polarised along b, where the crystal conducts best. That polarisation's ε₁ first rises through zero at 0.30 eV, but with an ε₂ of 60 that is too damped to count as a plasmon. The lowest zero that is sharp, or has little loss, is the plasmon at 10.54 eV.", "Up to 8 eV, the mean ε₂ of the transitions between bands has a local peak of 48 at 0.7 eV. For light polarised along b, the ε₂ of the transitions between bands is already over 1 at 0.3 eV, the lowest energy that is looked at, so no onset is given. A clear window, in which it stays under 1 just above the plasmon, is looked for only where the plasmon lies under 5 eV.", "At 633 nm, by axis, ε is 2.1 + 17i along a, −4.2 + 13i along b and −0.55 + 22i along c. Depending on the polarisation, it reflects 49% along a, 54% along b and 56% along c, a contrast of 6 points by the unrounded values.", "The absorption of a small sphere of it in water has no strong, clear peak between 0.5 and 5 eV, but rises to 66 μm² per μm³ by 5 eV. The sphere's plasmon needs ε₁ near −3.5 and a small ε₂.", "From 3.01 eV to 5.43 eV, ε₁ is negative for one polarisation and positive for another, and that is the widest of several such stretches. But to count as hyperbolic it has to be larger in size than ε₂ in both, and no such range is 0.05 eV wide. Within that stretch it comes nearest at 3.45 eV, where ε is −1.8 + 8.1i along a, 1.8 + 6.2i along b and −2.1 + 7.3i along c."]}, "run_times": {"this_property": ["r²SCAN+rVV10 single point with independent-particle optics (10 atoms, 240 k-points, 120-point k-mesh for the optics, 163 bands, k·p interpolation between the k-points): 2.0 min on 4 vCPUs (AMD EPYC)."]}}